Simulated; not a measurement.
{"formula": "Sb3SeI7", "space_group": "P3m1", "property": "one free layer's structure and bands, and the energy to peel it off the crystal", "method": {"name": "r²SCAN+rVV10, with HSE06 for the gap that is marked so", "program": "dft", "known_error": "In our tests its exfoliation energies lay within the wide scatter of measurements for three crystals and 35% under the one measurement for a fourth, the gaps of 11 monolayers were on average a fifth narrower than tunnelling spectra give on a substrate (which itself narrows them), and the ionisation energies of three dichalcogenides were within 0.15 eV of the usual values on a substrate, so that with the narrow gaps their affinities came out 0.4 to 0.6 eV too large, while wide-gap BN's ionisation energy was 1.5 eV too small. Those tests were all without HSE06."}, "notes": ["The layer is polar, so its ionisation energies and affinities are for its lower face and then its upper one, by the heights in its structure.", "The layer's other figures leave out spin–orbit coupling.", "The shortest contact between the crystal's layers is I–I.", "The layer was relaxed with about 14 Å of vacuum between its images, keeping its symmetry, and wasn't tested for distortions or unstable vibrations. Its cell is converged to about 0.3% by its stress, with any steps made between relaxations in fixed cells.", "The space group and the ground state are the bulk crystal's, as are the sizes of the errors in the later notes, though their warnings about the method hold for the layer too.", "The remaining notes are on the crystal's structure and ground state.", "The gap of a halide in r²SCAN+rVV10 is typically 25 to 35% too narrow, by our tests.", "With spin–orbit coupling a gap in r²SCAN+rVV10 is usually too narrow, so it needn't be nearer the real one than the gap without."], "caution": "Some of these results are doubtful; see the notes after them.", "structure": {"free_layer": {"layer_group_in_its_standard_setting": "p3m1", "cell": {"a": 8.436, "b": 8.436, "gamma": 120.0}, "columns": ["element", "x", "y", "height_Å"], "atoms": [["Sb", 0.3204, 0.1602, 0.11], ["Sb", 0.8398, 0.1602, 0.11], ["Sb", 0.8398, 0.6795, 0.11], ["Se", 0.0, 0.0, 1.582], ["I", 0.6667, 0.3333, -1.865], ["I", 0.1679, 0.3359, -1.722], ["I", 0.1679, 0.8321, -1.722], ["I", 0.6641, 0.8321, -1.722], ["I", 0.0053, 0.5026, 1.865], ["I", 0.4974, 0.5026, 1.865], ["I", 0.4974, 0.9947, 1.865]], "relaxed_in": "r²SCAN+rVV10"}, "bulk_crystal": {"cell": {"a": 8.45, "c": 6.867}, "sites": [["Sb", "3d", 0.1591, 0.8409, 0], ["Se", "1a", 0, 0, 0.2183], ["I", "1b", "1/3", "2/3", 0.7219], ["I", "3d", 0.5041, 0.4959, 0.2512], ["I", "3d", 0.8332, 0.1668, 0.7293]], "relaxed_in": "r²SCAN+rVV10", "starting_structure": "a calculated one from the Alexandria database"}}, "values": {"exfoliation_energy_meV_per_Å2": 13.6, "exfoliation_energy_meV_per_atom": 76, "layer_band_gap_eV": 1.76, "layer_gap_is_direct": false, "layer_least_direct_gap_eV": 2.22, "layer_valence_top_at": "K", "layer_conduction_bottom_at": "Γ", "layer_band_gap_hse06_eV": 2.09, "layer_band_gap_with_spin_orbit_eV": 1.5, "layer_ionisation_energy_eV": [6.1, 6.18], "layer_electron_affinity_eV": [4.34, 4.42], "layer_step_in_vacuum_level_eV": 0.08, "layer_magnetic_order": "none", "layer_thickness_between_outermost_nuclei_Å": 3.73, "layer_strain_when_freed_percent": -0.2, "layer_spacing_in_the_crystal_Å": 6.87, "shortest_contact_between_layers_Å": 4.07}, "ground_state": {"method": "r²SCAN+rVV10", "program": "dft", "energy_above_hull_meV_per_atom": 16, "magnetic_order": "none"}, "notes_on_the_results": {"notes": ["Where the edges lie is less sure than the gap, since other valleys may come close.", "In HSE06, by the DFT code, at the same positions and without spin–orbit coupling or a dipole correction, the layer's gap is 2.09 eV, indirect by 0.52 eV. The crystal's gap in HSE06 is 2.03 eV.", "In the DFT code's r²SCAN+rVV10, with no dipole correction, the layer's gap is 1.50 eV with spin–orbit coupling and 1.76 eV without."]}, "run_times": {"this_property": ["r²SCAN+rVV10 single point, 11 runs (11 atoms): from 16 s to 41 s (both of those: 36 k-points) on 4 vCPUs (Intel Xeon), summing to 5.1 min.", "r²SCAN+rVV10 relaxation in a fixed cell, 3 runs (11 atoms, 9 k-points, cell with vacuum): from 32 s (4 steps) to 38 s (5 steps) on 4 vCPUs (Intel Xeon), summing to 1.8 min.", "r²SCAN+rVV10 single point with band energies, 6 runs (11 atoms, 9 k-points, cell with vacuum): from 16 s (bands at 15 k-points) to 1.8 min (bands at 37 k-points) on 16 vCPUs (Intel Xeon), summing to 4.9 min.", "HSE06 single point with band energies (11 atoms, 9 k-points, bands at 3 k-points, cell with vacuum): 65 s on 32 vCPUs (Intel Xeon).", "HSE06 single point with band energies (11 atoms, 36 k-points, bands at 2 k-points): 74 s on 16 vCPUs (Intel Xeon).", "r²SCAN+rVV10+SOC single point with band energies, 2 runs (11 atoms, 9 k-points, cell with vacuum): 65 s (with a search for the band edges over many further k-points) and 71 s (bands at 12 k-points) on 16 vCPUs (Intel Xeon).", "Together these used 3.3 vCPU-hours."]}}